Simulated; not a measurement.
{"formula": "C6H4N2S2", "space_group": "P2_1/c", "property": "effective masses", "method": {"name": "r²SCAN+rVV10 without spin–orbit coupling or phonons, as the bare bands' conductivity masses, averaged over each edge's carriers at 300 K", "program": "The DFT code and BoltzTraP2 26.3.1", "known_error": "We have no test on crystals of molecules or on bands as narrow as its electrons', whose masses depend strongly on the functional, and whose real carriers often hop as small polarons."}, "notes": ["A carrier's mass is the harmonic mean over directions.", "The distance to the next band is the least at one k-point, among the states within 0.1 eV of the edge.", "Values are capped at 50 mₑ. A heavier mass is only rough, and the interpolation's noise can make it far too light.", "Coordinates of k are in the reciprocal axes of the conventional cell.", "The remaining notes are on the crystal's structure and ground state.", "In a crystal of molecules, the gap in r²SCAN+rVV10 was typically 35 to 45% narrower than by G₀W₀ in our tests."], "structure": {"cell": {"a": 8.627, "b": 3.748, "c": 12.848, "beta": 126.96}, "sites": [["C", "4e", 0.0769, 0.0669, 0.4988], ["C", "4e", 0.0824, 0.105, 0.3945], ["C", "4e", 0.3751, 0.1936, 0.0463], ["H", "4e", 0.037, 0.5364, 0.2049], ["H", "4e", 0.481, 0.5856, 0.4079], ["N", "4e", 0.2504, 0.2388, 0.4221], ["S", "4e", 0.2942, 0.2137, 0.6375]], "relaxed_in": "r²SCAN+rVV10", "starting_structure": "a measured one from the Crystallography Open Database"}, "values": {"electron_mass_mₑ": 3.7, "electron_masses_by_direction_mₑ": {"along b": 1.7, "at 3° from the normal to the bc plane": 7.0, "at 3° from c": 11}, "electron_density_of_states_mass_mₑ": 5.8, "effective_density_of_conduction_states_at_300_K_per_cm3": 3.5e+20, "conduction_bottom_at": "zone-boundary point k = (0.5, 0.5, −0.5)", "distance_to_the_next_conduction_band_eV": 0.0, "hole_mass_mₑ": 3.0, "hole_masses_by_direction_mₑ": {"along a": 1.1, "along b": 12, "normal to the ab plane": "over 50"}, "hole_density_of_states_mass_mₑ": 9.6, "effective_density_of_valence_states_at_300_K_per_cm3": 7.4e+20, "valence_top_at": "near k = (0.5, 0.31, −0.04)", "distance_to_the_next_valence_band_eV": 0.0}, "ground_state": {"method": "r²SCAN+rVV10", "program": "dft", "energy_above_hull_meV_per_atom": 270, "magnetic_order": "none"}, "notes_on_the_results": {"notes": ["Two bands meet at the conduction bottom, to within 5 meV.", "Holes, whose edge lies at a point near k = (0.5, 0.31, −0.04): 1.11 mₑ along a, 12.3 along b and 54 normal to the ab plane, with a harmonic mean of 2.99. Their density-of-states mass, with all bands and valleys, is 9.57 mₑ. At the edge's own wavevector, the next band lies 0.04 eV lower. Among the states within 0.1 eV of the edge, that vertical distance falls to zero.", "The remaining notes are on the crystal's structure and ground state.", "Its volume ends 6% smaller than in the measured structure from which it began. The calculation leaves out thermal and zero-point expansion."]}, "run_times": {"this_property": ["r²SCAN+rVV10 single point with band energies, 5 runs (28 atoms, 30 k-points): from 6 s (bands at 50 k-points) to 21 s (bands at 320 k-points) on 16 vCPUs (AMD EPYC), summing to 66 s.", "r²SCAN+rVV10 single point with band energies (28 atoms, 30 k-points, bands at 1 k-point): 9 s on 4 vCPUs (Intel Xeon).", "BoltzTraP2, band interpolation and Boltzmann transport (28 atoms, 4 bands, 551 irreducible k-points): 4 s on 4 vCPUs (AMD EPYC).", "Together these used 18 vCPU-minutes."]}}